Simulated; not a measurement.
{"formula": "Nd3CuSiS7", "space_group": "P6_3", "property": "piezoelectric response", "method": {"name": "r²SCAN, from the Berry phases and stresses of strained cells, the Born charges and the vibrations at Γ, at 0 K", "program": "our DFT code", "known_error": "In our tests of r²SCAN on three crystals like wurtzite, d₃₃ was 2 to 20% from the measured one, and a soft crystal's coefficients, or those whose electrons' and atoms' parts largely cancel, can be much further off; none of those tests used our PAW files with 4f in the core."}, "notes": ["The coefficients are the independent ones of one domain, in Voigt's notation, with x along a and y in the plane of a and b. e is for a held strain, and d for a free crystal. Both change sign in the inverted crystal.", "The remaining notes are on the crystal's structure and ground state.", "Nd is calculated as trivalent, with its 4f electrons held in the core, so their moment and levels are left out. Its PAW file is pslibrary's, regenerated with an added f projector that was set by agreement with VASP.", "r²SCAN puts Cu's and Ag's filled d levels too high, so such a compound's gap is typically 0.6 to 1.1 eV too narrow, and can close."], "values": {"largest_longitudinal_e_C_per_m2": 0.69, "largest_longitudinal_d_pC_per_N": 11.7, "largest_shear_d_pC_per_N": 14.9, "size_of_hydrostatic_d_pC_per_N": 0.0, "largest_longitudinal_g_mV_m_per_N": 78.4, "largest_thickness_coupling_k2_percent": 3.1, "largest_shear_thickness_coupling_k2_percent": 4.8, "largest_clamped_film_e31f_C_per_m2": 0.72, "largest_harvesting_figure_GPa": 3.7, "e_C_per_m2": {"e14": -0.07, "e15": -0.24, "e31": -0.4, "e33": 0.69}, "d_pC_per_N": {"d14": -1.9, "d15": -6.2, "d31": -5.9, "d33": 11.7}, "elastic_constants_GPa": {"C11": 126, "C12": 42.0, "C13": 50.3, "C33": 109, "C44": 37.7}}, "structure": {"cell": {"a": 10.19, "c": 5.782}, "sites": [["Nd", "6c", 0.1246, 0.357, 0], ["Cu", "2a", 0, 0, 0.4748], ["Si", "2b", "1/3", "2/3", 0.5871], ["S", "2b", "1/3", "2/3", 0.2238], ["S", "6c", 0.087, 0.2506, 0.4844], ["S", "6c", 0.113, 0.5881, 0.7292]], "relaxed_in": "r²SCAN", "starting_structure": "a calculated one from the Materials Project"}, "ground_state": {"method": "r²SCAN", "program": "our DFT code", "energy_above_hull_meV_per_atom": 0, "magnetic_order_without_4f_moments": "none"}, "notes_on_the_results": {"notes": ["The longitudinal e is largest in size along c, at +0.69 C/m². Of that, +0.18 comes from the electrons with the atoms held, and +0.51 from the atoms' shifts, to which the vibration at 179 cm⁻¹ (67% S and 24% Nd, by kinetic energy) gives +0.44.", "A plate's most nearly longitudinal thickness vibration has a coupling k² of up to 3.1%, with the plate's normal along c. Along it, the static permittivity with the cell held is 15.4, and the stiffness against stretching is 109 GPa. A shear thickness vibration's k² is up to 4.8%, with the normal along any direction 32° from c. Its motion is along (x, y, z) = (0.82, −0.04, −0.58) if the normal lies between x and z, with an e of 0.48 C/m² in size and a stiffness at zero field of 34.2 GPa. The static permittivity along that normal is 15.0.", "In a film that its substrate holds in the plane, the transverse coefficient e₃₁,f, which is the charge on its faces for a stretch in the plane, is up to 0.72 C/m² in size, with the film's normal along c. With that normal, e₃₁,f is −0.72 C/m² for any stretch in the plane. Of the −0.72, −0.15 comes from the electrons with the atoms held, and −0.57 from the atoms' shifts, to which the vibration at 54 cm⁻¹ (81% Nd and 14% S, by kinetic energy) gives −0.30. The harvesting figure e₃₁,f²/ε is up to 3.7 GPa, with the normal along c, where the film's relative permittivity is 15.9.", "In size, the largest longitudinal d is 11.7 pC/N, along c. The largest voltage coefficient g of a plate with electrodes on its faces, which is d over the free crystal's permittivity, both along its normal, is 78.4 mV m/N, along c. The largest shear coefficient of any cut is 14.9 pC/N in size, with the field along any direction 33° from c, and the shear in a plane that contains the field. The hydrostatic coefficient, which is the polarisation that an equal pressure on all sides gives, is 0.0 pC/N in size. For a field along the polar axis, in whichever sense gives the larger result, the least of the three principal strain coefficients is −5.9 pC/N."]}, "run_times": {"this_property": ["Our DFT code, r²SCAN DFPT Γ-point phonons, permittivity and Born charges with their ground state (24 atoms, 45 k-points, 288-point k-mesh for the field's response in a reduced basis): 25 min on 16 vCPUs (AMD EPYC).", "Our DFT code, r²SCAN single point with Berry-phase polarisation, 3 runs (24 atoms, 45 k-points): 51 to 61 s each on 4 vCPUs (AMD EPYC), summing to 2.8 min.", "Our DFT code, r²SCAN single point with Berry-phase polarisation, 2 runs (24 atoms, 45 k-points): 24 to 30 s each on 16 vCPUs (AMD EPYC).", "Together these used 7.0 vCPU-hours."]}}